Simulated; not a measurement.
{"formula": "Sr2CuZn6Al", "space_group": "R-3m", "property": "Bader charges", "method": {"name": "r²SCAN, with Bader's analysis of the density", "program": "our DFT code", "known_error": "In our tests on over 100 crystals, our DFT code's and VASP's mean charges of an element differed by 0.01 e in the median, and by about 0.3 e at most, in perchlorates, where our DFT code's match a calculation with all the electrons."}, "notes": ["A Bader charge is not an oxidation state: in a salt it's usually smaller, and in an alloy it also counts how the atoms share the space.", "Our own script averages the atoms' charges, and gives any maximum of the density on a bond between two like atoms of a non-metal or metalloid to those atoms.", "Electrons between the atoms, as in an electride, count as an atom's unless the density has a maximum there."], "values": {"mean_charges_e": {"Sr": 1.36, "Cu": -0.53, "Zn": -0.44, "Al": 0.47}, "mean_basin_volumes_Å3": {"Sr": 21.4, "Cu": 17.2, "Zn": 21.0, "Al": 19.4}}, "structure": {"cell": {"a": 6.48, "c": 16.946}, "sites": [["Sr", "6c", 0, 0, 0.2017], ["Cu", "3a", 0, 0, 0], ["Zn", "18h", 0.1336, 0.8664, 0.6241], ["Al", "3b", 0, 0, 0.5]], "relaxed_in": "r²SCAN", "starting_structure": "a calculated one from the Alexandria database"}, "ground_state": {"method": "r²SCAN", "program": "our DFT code", "energy_above_hull_meV_per_atom": 78, "magnetic_order": "none"}, "run_times": {"this_property": ["Our DFT code, r²SCAN single point with Bader charges (10 atoms, 448 k-points): 43 s on 4 vCPUs (Intel Xeon)."]}}